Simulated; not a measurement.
{"formula": "CaCu2O4", "space_group": "I4_1/a", "property": "vacancy", "of": {"defect": "Cu vacancy", "charge": 0}, "method": {"name": "r²SCAN supercell, relaxed in a fixed cell", "program": "dft", "known_error": "In 25 pure metals the vacancy's energy was 0.3 eV from the measured one on average and up to 1.1 eV off, and five vacancies other than O's in compounds with a gap were 0.2 to 1.1 eV too low; no alloy or metallic compound was checked, and of magnetic compounds only two oxides, whose O vacancies were 0.3 and 0.9 eV too high."}, "notes": ["It is in a supercell of 84 atoms that repeats every 10.2 Å.", "In the compound the chemical potential of Cu is at most its element's, and wherever it is lower, the vacancy costs less by as much.", "Only the neutral defect was calculated, though in a crystal with a gap a charged one may cost less.", "The remaining notes are on the crystal's structure and ground state.", "In our tests on oxides and fluorides of Cu or Ag that is beyond divalent, the gap in r²SCAN was typically 45 to 65% narrower than HSE06's, which may itself be too wide."], "caution": "The crystal's structure or ground state is in some doubt; see the notes after the results.", "structure": {"origin_choice": 2, "cell": {"a": 5.706, "c": 9.391}, "sites": [["Ca", "4a", 0, 0.25, 0.125], ["Cu", "8d", 0, 0, 0.5], ["O", "16f", 0.1423, 0.0246, 0.3257]], "relaxed_in": "r²SCAN", "starting_structure": "a calculated one from the Materials Project"}, "values": {"formation_energy_with_its_atom_put_in_its_element_eV": 4.8, "the_same_with_no_atom_moved_eV": 6.0, "element_as": "fcc Cu (space group Fm-3m)", "change_of_net_moment_muB": 1.0}, "ground_state": {"method": "r²SCAN", "program": "dft", "energy_above_hull_meV_per_atom": 0, "magnetic_order": "none"}, "notes_on_the_results": {"notes": ["Relaxing moves the nearest atoms: 4 O by between 0.56 Å inwards and 0.13 Å outwards. That counts only the distance from the site, and the whole move is up to 0.99 Å. The distances that shorten by 0.4 Å or more, to under 3.6 Å, are 1 O–O from 2.66 to 1.39 Å, 1 Ca–O from 3.81 to 3.24 Å, 1 Cu–O from 3.51 to 2.68 Å, 1 Cu–O from 3.87 to 3.44 Å, 1 O–O from 3.53 to 2.91 Å, 1 O–O from 3.65 to 3.11 Å and 1 more, which may include new bonds.", "The crystal's gap in r²SCAN is 0.97 eV, and the vacancy leaves 1.0 electrons in it, about 0.3 eV above the valence band. Further filled levels lie up to about 0.1 eV above the valence band.", "A learned potential (PET-OMat) gave DFT its first guess. It also pushed the atoms around this vacancy to look for other minima, and the lowest that it reached in that way led DFT to a higher form. Three further starting structures for DFT had a new bond between two of the vacancy's anions. One of those gave the lowest form. Also relaxed: the same site from a pushed guess, 0.28 eV higher (its largest move is O's 2.06 Å, its shortest new contact is O–O at 1.39 Å and its highest filled level lies about 0.9 eV above the valence band); the same site from a starting structure with bonded anions, 0.47 eV higher (its largest move is O's 0.82 Å, its shortest new contact is O–O at 1.36 Å and its highest filled level lies about 0.5 eV above the valence band); the same site from its first guess, 0.78 eV higher (its largest move is O's 0.19 Å).", "The remaining notes are on the crystal's structure and ground state.", "Learned potentials relaxed some other structures of this formula and put them higher, and DFT didn't calculate them, so one may still be lower."]}, "run_times": {"this_property": ["The learned potential PET-OMat, relaxations of a supercell with a vacancy (83 atoms, 1 defect position): 65 s on 16 vCPUs (AMD EPYC).", "r²SCAN relaxation in a fixed cell, 11 runs (12 k-points): from 37 s (84 atoms, 4 steps) to 5.3 min (83 atoms, spin-polarised, 13 steps) on 16 vCPUs, summing to 19 min.", "r²SCAN single point, 13 runs (83 atoms, spin-polarised): from 45 s (12 k-points) to 3.0 min (48 k-points) on 16 vCPUs (AMD EPYC), summing to 20 min.", "r²SCAN single point, 2 runs (14 atoms): 18 s (72 k-points) and 32 s (288 k-points) on 4 vCPUs (AMD EPYC).", "Together these used 11 vCPU-hours.", "Its runs, timed or not, include those on the perfect crystal, but not any shared ones behind its element's energy."]}}